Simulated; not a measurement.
{"formula": "Ti2Ni2CuAl5", "space_group": "P4/mbm", "property": "optical response and colour of a metal", "method": {"name": "r²SCAN", "program": "dft", "known_error": "In our tests on 21 metals, its reflectance near 633 nm missed the measured one by 4 percentage points in the median, but by 19 to 28 in copper, TiN and AuAl₂, and in an earlier test by 38 in VN."}, "notes": ["The spectrum is that of independent particles, without local fields or spin–orbit coupling. The free electrons' damping isn't calculated, but taken as 0.1 eV. The transitions between bands are smeared by 0.1 eV, and their lifetimes, which would smooth peaks and dips, are left out.", "A reflectance is a flat surface's at normal incidence, and the colour is that of its mirror reflection in daylight. They and ε are means over polarisations. The film is free-standing and has that mean ε, and the sunlight is AM1.5G. The sphere is far smaller than the wavelength, and a value for a range is a mean over photon energy. The dip is the lowest clear local minimum from 390 to 750 nm, and its place is only rough.", "The lowest plasmon is taken as the first energy at which ε₁ rises through zero with an ε₂ under 2, or under 5 if that zero is sharp. The strongest peak of energy loss can lie far higher. Over 8 eV ε₁ often grazes zero, so the plasmon can be many eV wide, and another zero could have counted. Its energy hasn't been tested against measurement."], "structure": {"cell": {"a": 8.696, "c": 3.752}, "sites": [["Ti", "4g", 0.1819, 0.6819, 0], ["Ni", "4g", 0.3845, 0.8845, 0], ["Cu", "2a", 0, 0, 0], ["Al", "2c", 0, 0.5, 0.5], ["Al", "8j", 0.0617, 0.207, 0.5]], "relaxed_in": "r²SCAN", "starting_structure": "a calculated one from the Alexandria database"}, "values": {"unscreened_plasma_energy_of_free_electrons_eV": 2.66, "least_unscreened_plasma_energy_over_polarisations_eV": 2.59, "polarisation_of_plasmon_and_onset": "none, as they are those of the mean ε", "lowest_plasmon_eV": 16.77, "interband_onset_eV": null, "reflectance_percent": {"450 nm": 45, "550 nm": 53, "633 nm": 61, "650 nm": 62}, "permittivity_at_633_nm": {"ε1": -5.9, "ε2": 23}, "dip_in_reflectance": {"wavelength_nm": 430, "reflectance_percent": 44}, "interband_ε2": {"0.5 eV": 73, "0.75 eV": 48, "1 eV": 41, "1.25 eV": 38, "1.5 eV": 39, "2 eV": 22, "3 eV": 17, "5 eV": 9.9}, "plasmonic_quality_−ε1/ε2_at_633_nm": 0.25, "colour_CIELAB": {"L*": 79, "a*": 3, "b*": 9, "C*": 9}, "sunlight_absorbed_by_an_opaque_piece_percent": 41, "daylight_through_a_10_nm_film_percent": 25, "width_of_hyperbolic_range_eV": 0.0, "absorption_of_a_small_sphere_in_water_um2_per_um3": {"400 to 700 nm": 14, "700 to 1350 nm": 3.7}, "mean_interband_ε2_from_800_to_2500_nm": 46}, "ground_state": {"method": "r²SCAN", "program": "dft", "energy_above_hull_meV_per_atom": 98, "magnetic_order": "none"}, "notes_on_the_results": {"notes": ["The free electrons' plasma energy is 2.66 eV (2.6 across c and 2.8 along c). The mean ε₁ first rises through zero at 0.29 eV, but with an ε₂ of 84 that is too damped to count as a plasmon. The lowest zero that is sharp, or has little loss, is the plasmon at 16.77 eV.", "Up to 8 eV, the mean ε₂ of the transitions between bands has local peaks of 73 at 0.5 eV and 19 at 3.2 eV. It is already over 1 at 0.3 eV, the lowest energy that is looked at, so no onset is given. A clear window, in which it stays under 1 just above the plasmon, is looked for only where the plasmon lies under 5 eV.", "At 633 nm, depending on the polarisation, it reflects 62% across c and 59% along c, a contrast of 4 points by the unrounded values.", "Between 0.5 and 5 eV, a small sphere of it in water absorbs with its most prominent peak at 2.76 eV, where its cross-section for each volume is 18 μm² per μm³ and ε is 1.2 + 14i for the polarisation that absorbs most. By 5 eV that cross-section has risen further, to 52. The sphere's plasmon needs ε₁ near −3.5 and a small ε₂.", "From 3.75 eV to 4.02 eV, ε₁ is negative for one polarisation and positive for another, and that is the widest of several such stretches. But to count as hyperbolic it has to be larger in size than ε₂ in both, and no such range is 0.05 eV wide. Within that stretch it comes nearest at 3.88 eV, where ε is 0.76 + 14i across c and −5.1 + 14i along c."]}, "run_times": {"this_property": ["r²SCAN single point with independent-particle optics (20 atoms, 216 k-points, 224 bands, k·p interpolation between the k-points): 5.1 min on 4 vCPUs (Intel Xeon)."]}}